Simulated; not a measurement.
{"material": "amorphous SiO₂/largely crystalline HfO₂ with an oxide layer of 75% La and 25% Ac", "family": "dipole layers between amorphous silica and largely crystalline hafnia", "design": {"dopant": "Ac", "codopant": "La", "share": 75}, "added_cations_1e14_per_cm2": {"Ac": 1.81, "La": 5.44}, "method": "Learned potentials made this structure. NEP89 quenched the two films, and PET-MAD relaxed them, and then, with every mass set to 25 u, melted the middle of the stack at 5000 K, held it at 3200 K for 4.5 ps, cooled it to 1400 K in 9 ps and then to 100 K, and relaxed it. r²SCAN at 500 eV (PAW, Γ point, dipole correction) then relaxed it for up to 12 steps, towards 0.12 eV/Å. Atoms tagged 0 stayed where the potentials put them, and those tagged 2 moved as one body. The undoped stacks' and crystalline oxides' values were calculated beforehand in the DFT code, with the same PAW files. A threshold shift is the vacuum step of a blank, which is the same stack with a layer of HfO₂, less this stack's.", "check_against_measurements": "This method missed its check: for six elements, differences between mean shifts were 0.32 V off, where 0.25 was allowed and predicting no change gives 0.44. That supports a large change's direction, and not its size. The other quantities are unchecked. No measured shift was compared for Ac.", "limits": "There is no silicon channel, gate metal or fixed charge, and the layer was put at the interface by hand. The potentials have no explicit long-range electrostatics. PET-MAD's energies favour large dipoles more than r²SCAN's do, so it probably exaggerates differences between layers. The slab's free faces can set its gap. The melt's height is fixed by an assumed volume for each oxide, which the added thickness mostly repeats.", "note": "This is one small glass. Its step scatters from glass to glass by 0.6 to 1.2 V, depending on the layer, so only the mean of many is a prediction. A state's shares are as the DFT code divides it among the atoms, and another division would give other shares.", "zero_of_the_shifts": "The blank only adds HfO₂ to HfO₂, which should shift nothing, yet its vacuum step lies 0.26 ± 0.05 V from that of the stack with no layer, for an unknown cause. So the zero of these shifts is unsure by about that much, and those from the blank were mostly more negative than the measured ones.", "threshold_shift_of_all_cells_V": {"mean": -0.598, "standard_error": 0.068, "cells": 128, "mean_from_the_stack_with_no_layer": -0.333}, "r2SCAN": {"vacuum_step_hafnia_less_silica_eV": -0.555, "slab_gap_eV": 4.067, "highest_filled_state_shares": {"O": 0.95, "Si": 0.0, "Hf": 0.05, "Ac": 0.0, "La": 0.0}, "lowest_empty_state_shares": {"O": 0.51, "Si": 0.02, "Hf": 0.23, "Ac": 0.05, "La": 0.18}, "threshold_shift_V": -0.193, "largest_force_left_eV_per_angstrom": 0.172, "dopants": {"Ac": {"effective_coordination_number": 5.57, "oxygen_bond_angstrom": 2.589, "share_of_its_oxygens_on_Si": 0.33, "share_of_its_oxygens_on_Hf": 0.67}, "La": {"effective_coordination_number": 5.21, "oxygen_bond_angstrom": 2.41, "share_of_its_oxygens_on_Si": 0.37, "share_of_its_oxygens_on_Hf": 0.7}}, "Si_O_Si_bridges": 42, "oxygens_on_one_Si": 12, "O_O_bonds": 0}, "structure_from_the_learned_potentials": {"cell_angstrom": [10.5, 10.5, 30.0], "elements": "O Si Si O Si Si O O O O O O O O Si Si O Si O O Si O Si O O O O O O O O O Si Si Si Si O Si O O O O O O O O O Si Si Si O O Si O Si Si Si O O Si O Si O O O O O O O O Si O O O O Hf O Hf Hf O O Hf O O Hf O O O O O O O O O Hf O O O O Hf Hf O Hf Hf Hf O O Hf O Hf O O Hf Hf Hf O Hf O Hf Hf O Hf O O O O O O O O O O O O Hf O O Hf O O Hf Hf O O O O Ac O O O La La O O La O O O La Ac O La O La", "tags": "00111101010010011110101010000111100000111001111110000100010111100000100121211221211121122222111212121221122221222221121211111112212111122221121211111111111111111111", "positions_angstrom": [[3.792, 8.636, 7.872], [7.759, 6.128, 6.139], [9.75, 1.161, 9.654], [5.631, 3.963, 18.381], [10.372, 8.79, 9.092], [1.484, 10.119, 11.006], [2.529, 9.743, 5.943], [4.309, 5.17, 10.104], [0.84, 8.974, 7.746], [9.567, 7.38, 9.21], [9.82, 1.981, 8.274], [0.315, 0.647, 6.254], [0.807, 8.782, 10.422], [5.934, 2.507, 5.848], [5.158, 8.145, 8.613], [6.141, 0.534, 12.122], [7.846, 4.16, 12.145], [3.194, 1.063, 9.328], [4.689, 1.275, 12.44], [5.305, 6.587, 8.231], [1.087, 0.858, 13.614], [7.894, 6.068, 7.75], [3.515, 5.223, 11.551], [7.062, 10.428, 5.803], [6.564, 3.107, 9.906], [6.581, 5.103, 5.691], [7.075, 1.338, 8.001], [5.059, 8.904, 5.566], [7.426, 7.683, 5.73], [5.215, 8.328, 10.179], [1.479, 10.105, 12.623], [6.321, 0.626, 10.504], [7.958, 3.548, 10.659], [0.003, 4.905, 6.278], [1.467, 10.311, 7.028], [2.9, 5.617, 6.072], [6.392, 8.9, 7.871], [5.436, 4.038, 6.156], [3.871, 3.832, 12.372], [4.262, 6.378, 12.422], [7.336, 1.308, 12.934], [0.161, 3.307, 6.125], [8.515, 2.015, 5.952], [8.404, 1.872, 15.347], [0.616, 0.932, 10.517], [2.141, 2.068, 13.074], [3.088, 2.258, 10.474], [8.588, 1.015, 14.004], [6.114, 1.646, 9.257], [7.073, 1.446, 6.382], [10.377, 5.223, 7.877], [4.625, 1.343, 8.58], [3.629, 8.592, 6.236], [8.727, 4.862, 9.928], [6.535, 8.962, 6.232], [9.963, 1.967, 6.654], [4.356, 5.309, 8.496], [1.627, 9.242, 18.432], [9.2, 5.596, 5.557], [3.472, 2.294, 12.08], [2.955, 10.276, 10.323], [5.614, 4.854, 16.999], [9.364, 10.095, 9.254], [1.372, 5.433, 5.604], [4.016, 4.548, 5.485], [2.956, 5.472, 7.697], [5.168, 4.098, 7.771], [2.117, 0.875, 8.101], [8.889, 2.19, 10.586], [3.246, 7.139, 5.664], [9.157, 5.873, 8.73], [0.661, 3.786, 20.877], [4.224, 7.436, 24.515], [0.724, 9.067, 20.863], [0.726, 10.25, 24.47], [5.902, 9.915, 20.305], [6.224, 8.692, 18.741], [0.726, 3.631, 22.98], [4.226, 8.882, 22.993], [9.644, 3.77, 18.684], [5.978, 5.046, 22.499], [2.396, 4.907, 20.331], [5.506, 0.994, 17.056], [3.621, 7.977, 17.06], [4.225, 3.63, 22.982], [2.12, 1.297, 20.095], [4.191, 8.976, 20.966], [5.977, 10.295, 22.509], [0.725, 4.996, 24.455], [7.723, 10.25, 24.47], [7.728, 4.997, 24.455], [2.476, 5.044, 22.499], [9.389, 9.267, 18.152], [7.722, 9.12, 20.864], [2.512, 9.915, 20.282], [7.723, 2.192, 24.511], [1.25, 0.575, 15.174], [7.723, 7.437, 24.514], [6.699, 4.011, 16.136], [5.974, 6.292, 24.085], [6.846, 8.847, 14.496], [4.223, 2.19, 24.513], [0.726, 8.884, 22.996], [0.109, 6.63, 15.266], [9.487, 5.09, 20.203], [2.476, 2.516, 22.698], [9.476, 7.769, 22.704], [7.725, 8.883, 22.994], [9.474, 10.296, 22.514], [7.833, 7.602, 17.741], [5.974, 7.769, 22.702], [2.474, 10.297, 22.511], [9.474, 6.291, 24.085], [9.474, 1.049, 24.094], [2.475, 6.292, 24.085], [8.804, 6.739, 16.221], [9.474, 9.747, 20.193], [0.725, 2.192, 24.51], [0.52, 2.368, 19.307], [5.974, 1.045, 24.092], [7.067, 9.056, 16.482], [0.513, 10.022, 16.928], [6.248, 6.286, 17.458], [3.505, 6.312, 19.403], [9.661, 6.405, 13.477], [9.517, 1.114, 19.766], [8.33, 6.562, 19.431], [9.474, 2.517, 22.7], [4.229, 10.248, 24.467], [8.561, 9.918, 14.261], [4.226, 4.996, 24.456], [6.619, 6.964, 13.933], [0.873, 6.195, 19.721], [6.311, 1.214, 19.728], [2.154, 7.204, 18.208], [9.476, 5.044, 22.498], [5.973, 2.517, 22.699], [7.724, 3.631, 22.981], [2.476, 7.77, 22.703], [4.162, 3.902, 20.81], [5.11, 9.529, 17.146], [2.475, 1.047, 24.093], [2.204, 3.64, 18.685], [0.725, 7.436, 24.514], [1.956, 5.36, 11.296], [0.697, 1.511, 17.498], [1.659, 3.724, 16.209], [4.185, 4.966, 16.229], [4.947, 9.105, 15.088], [10.197, 4.401, 15.13], [6.266, 7.089, 11.594], [5.979, 5.564, 20.173], [7.771, 4.179, 20.794], [1.34, 5.976, 16.911], [0.338, 4.712, 12.613], [1.797, 5.784, 14.28], [4.09, 10.284, 18.927], [10.068, 1.434, 13.322], [7.947, 4.853, 14.455], [7.573, 2.13, 17.605], [6.234, 9.467, 12.572], [3.753, 6.951, 14.883], [0.8, 8.424, 15.824], [4.235, 2.152, 19.017]]}, "structure_after_r2SCAN": {"cell_angstrom": [10.5, 10.5, 30.0], "elements": "O Si Si O Si Si O O O O O O O O Si Si O Si O O Si O Si O O O O O O O O O Si Si Si Si O Si O O O O O O O O O Si Si Si O O Si O Si Si Si O O Si O Si O O O O O O O O Si O O O O Hf O Hf Hf O O Hf O O Hf O O O O O O O O O Hf O O O O Hf Hf O Hf Hf Hf O O Hf O Hf O O Hf Hf Hf O Hf O Hf Hf O Hf O O O O O O O O O O O O Hf O O Hf O O Hf Hf O O O O Ac O O O La La O O La O O O La Ac O La O La", "tags": "00111101010010011110101010000111100000111001111110000100010111100000100121211221211121122222111212121221122221222221121211111112212111122221121211111111111111111111", "positions_angstrom": [[3.792, 8.636, 7.872], [7.759, 6.128, 6.139], [9.734, 1.155, 9.656], [4.994, 3.965, 18.119], [10.371, 8.793, 9.088], [1.47, 10.1, 11.013], [2.529, 9.743, 5.943], [4.321, 5.106, 10.085], [0.84, 8.974, 7.746], [9.582, 7.365, 9.223], [9.82, 1.981, 8.274], [0.315, 0.647, 6.254], [0.8, 8.759, 10.418], [5.934, 2.507, 5.848], [5.158, 8.145, 8.613], [6.052, 0.554, 12.066], [7.69, 4.221, 12.05], [3.188, 1.056, 9.33], [4.613, 1.294, 12.388], [5.305, 6.587, 8.231], [0.993, 0.813, 13.602], [7.894, 6.068, 7.75], [3.381, 5.172, 11.442], [7.062, 10.428, 5.803], [6.536, 3.108, 9.854], [6.581, 5.103, 5.691], [7.075, 1.338, 8.001], [5.059, 8.904, 5.566], [7.426, 7.683, 5.73], [5.223, 8.316, 10.174], [1.426, 10.054, 12.627], [6.287, 0.608, 10.46], [7.907, 3.534, 10.623], [0.003, 4.905, 6.278], [1.467, 10.311, 7.028], [2.9, 5.617, 6.072], [6.392, 8.9, 7.871], [5.436, 4.038, 6.156], [3.744, 3.832, 12.341], [4.036, 6.374, 12.304], [7.264, 1.34, 12.806], [0.161, 3.307, 6.125], [8.515, 2.015, 5.952], [8.164, 2.334, 15.062], [0.587, 0.899, 10.519], [2.047, 2.007, 13.04], [3.026, 2.252, 10.442], [8.413, 1.16, 13.988], [6.098, 1.64, 9.238], [7.073, 1.446, 6.382], [10.377, 5.223, 7.877], [4.625, 1.343, 8.58], [3.629, 8.592, 6.236], [8.746, 4.849, 9.918], [6.535, 8.962, 6.232], [9.963, 1.967, 6.654], [4.356, 5.309, 8.496], [0.972, 9.208, 18.154], [9.2, 5.596, 5.557], [3.361, 2.288, 12.062], [2.94, 10.265, 10.323], [5.02, 4.79, 16.694], [9.352, 10.087, 9.235], [1.372, 5.433, 5.604], [4.016, 4.548, 5.485], [2.956, 5.472, 7.697], [5.168, 4.098, 7.771], [2.117, 0.875, 8.101], [8.862, 2.201, 10.564], [3.246, 7.139, 5.664], [9.157, 5.873, 8.73], [-0.072, 3.772, 20.573], [3.47, 7.407, 24.222], [-0.011, 9.06, 20.578], [-0.028, 10.221, 24.177], [5.165, 9.837, 20.035], [5.477, 8.541, 18.536], [-0.028, 3.601, 22.687], [3.472, 8.853, 22.7], [8.884, 3.763, 18.397], [5.224, 5.016, 22.206], [1.671, 4.879, 20.016], [4.801, 1.015, 16.795], [3.012, 8.027, 16.788], [3.471, 3.6, 22.689], [1.388, 1.273, 19.744], [3.425, 8.914, 20.678], [5.224, 10.266, 22.216], [-0.029, 4.966, 24.162], [6.969, 10.22, 24.176], [6.974, 4.968, 24.162], [1.722, 5.015, 22.206], [8.742, 9.221, 17.972], [6.992, 9.072, 20.596], [1.778, 9.898, 19.988], [6.969, 2.163, 24.218], [1.147, 0.64, 15.183], [6.969, 7.407, 24.221], [6.097, 3.901, 15.876], [5.221, 6.263, 23.792], [6.5, 8.877, 14.471], [3.47, 2.161, 24.22], [-0.028, 8.854, 22.702], [-0.383, 6.814, 14.936], [8.733, 5.038, 19.936], [1.722, 2.486, 22.405], [8.722, 7.74, 22.41], [6.971, 8.854, 22.701], [8.72, 10.266, 22.22], [7.23, 7.561, 17.519], [5.221, 7.74, 22.409], [1.721, 10.267, 22.218], [8.721, 6.261, 23.792], [8.72, 1.019, 23.801], [1.721, 6.262, 23.792], [8.321, 6.754, 16.04], [8.735, 9.766, 19.977], [-0.029, 2.163, 24.217], [-0.201, 2.369, 18.993], [5.221, 1.015, 23.799], [6.507, 9.156, 16.445], [-0.176, 10.044, 16.722], [5.659, 6.252, 17.067], [2.847, 6.246, 19.09], [9.016, 6.756, 13.209], [8.81, 1.124, 19.504], [7.6, 6.533, 19.22], [8.72, 2.488, 22.407], [3.475, 10.219, 24.174], [8.212, 10.187, 14.655], [3.472, 4.966, 24.162], [6.213, 6.994, 13.935], [0.206, 6.175, 19.348], [5.66, 1.116, 19.445], [1.537, 7.177, 17.892], [8.722, 5.015, 22.205], [5.22, 2.487, 22.406], [6.97, 3.602, 22.688], [1.722, 7.741, 22.41], [3.42, 3.864, 20.515], [4.483, 9.532, 16.927], [1.721, 1.017, 23.8], [1.489, 3.603, 18.355], [-0.029, 7.407, 24.221], [1.86, 5.242, 11.028], [-0.245, 1.555, 17.162], [1.147, 3.604, 15.877], [3.593, 4.888, 15.919], [4.555, 9.103, 14.864], [9.962, 4.604, 14.553], [6.172, 6.994, 11.644], [5.241, 5.594, 19.88], [7.032, 4.143, 20.51], [0.874, 6.011, 16.471], [-0.055, 5.3, 12.19], [1.277, 6.432, 13.735], [3.415, 10.274, 18.681], [9.938, 1.272, 13.309], [7.623, 4.721, 14.416], [6.992, 2.05, 17.39], [6.154, 9.51, 12.553], [3.33, 7.006, 14.63], [0.163, 8.6, 15.508], [3.593, 2.129, 18.726]]}, "run_times": ["melt and quench of 2 cells with the learned potential PET-MAD, 64 runs (164 atoms): 1,995 to 6,386 s each on 4 vCPUs (AMD EPYC, Intel Xeon).", "r²SCAN relaxation, 128 runs (164 atoms): 280 to 3,078 s each on 16 vCPUs (AMD EPYC, Intel Xeon).", "HSE06 single point, 4 runs (164 atoms): 790 to 1,304 s each on 16 vCPUs (AMD EPYC, Intel Xeon)."]}